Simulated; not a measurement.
{"formula": "RbGdCuTe3", "space_group": "Cmcm", "property": "plasma frequency and Fermi velocity", "method": {"name": "r²SCAN+rVV10", "program": "The DFT code and BoltzTraP2 26.3.1", "known_error": "In our tests on 28 metals, its plasma frequencies missed the measured ones by 13% in the median and were mostly too high, most of all in the magnets Fe and FeSn, at 1.7 and 2.6 times the measured."}, "notes": ["BoltzTraP2 interpolated the bands from 705 irreducible k-points. The sums over the Fermi surface are at 300 K, without spin–orbit coupling. The plasma frequency is Drude's, unscreened. All electrons are taken to have one mean free path λ, which isn't calculated. Correlations that make electrons heavier are left out.", "These are the figures of the magnetic order that is given, and can change much with that order."], "caution": "The crystal's structure or ground state is in some doubt; see the notes after the results.", "values": {"plasma_frequency_eV": 1.86, "rms_fermi_velocity_1e5_m_per_s": 2.52, "resistivity_times_mean_free_path_1e-16_ohm_m2": 41.2, "lowest_plasma_frequency_eV": 0.96, "highest_plasma_frequency_eV": 2.58, "resistivity_times_mean_free_path_along_best_axis_1e-16_ohm_m2": 22.1, "resistivity_times_mean_free_path_along_worst_axis_1e-16_ohm_m2": 136, "spin_polarisation_of_current_percent": 21}, "structure": {"cell": {"a": 4.239, "b": 16.197, "c": 11.441}, "sites": [["Rb", "4c", 0, 0.257, 0.25], ["Gd", "4a", 0, 0, 0], ["Cu", "4c", 0, 0.5355, 0.25], ["Te", "4c", 0, 0.9374, 0.25], ["Te", "8f", 0, 0.3706, 0.5654]], "relaxed_in": "r²SCAN+rVV10", "starting_structure": "a calculated one from the Open Quantum Materials Database"}, "ground_state": {"method": "r²SCAN+rVV10", "program": "dft", "energy_above_hull_meV_per_atom": 52, "magnetic_order": "ferromagnetic", "kind_of_order_is_decided_in_this_method": false}, "notes_on_the_results": {"notes": ["The plasma frequency is 2.58 eV along a, 1.66 along c and 0.96 along b, with a root mean square of 1.86.", "The resistivity times λ is 22.1 × 10⁻¹⁶ Ω m² along a, 49.6 along c and 136 along b, with a harmonic mean of 41.2.", "The mean plasma frequency is 1.44 eV for the majority spin and 1.17 eV for the minority spin, which add in squares. In these sums the two spins have 0.41 and 0.27 states per eV and atom, with root-mean-square velocities of 2.51 and 2.53 × 10⁵ m/s. With one relaxation time, the current's spin polarisation is 21%, in favour of the majority spin.", "The remaining notes are on the crystal's structure and ground state.", "The magnetic order is undecided, since the lowest states are too close to rank with confidence.", "r²SCAN+rVV10 can choose the wrong magnetic order in a metal."]}, "run_times": {"this_property": ["r²SCAN+rVV10 single point with band energies, 8 runs (12 atoms, 288 k-points, spin-polarised): from 51 s (bands at 48 k-points) to 2.5 min (bands at 320 k-points) on 16 vCPUs, summing to 14 min.", "BoltzTraP2, band interpolation and Boltzmann transport, 4 runs (12 atoms): from 5 s (16 bands, 48 irreducible k-points) to 5 s (15 bands, 705 irreducible k-points) on 4 vCPUs (Intel Xeon), summing to 20 s.", "Together these used 3.7 vCPU-hours."]}}